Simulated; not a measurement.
{"fragment": "Al(C2H5)3", "formula": "AlC6H15", "covered_by": "CO*, 4 in the cell, or 4.4 a nm²", "face": "CoAl(110)", "about": "Part of a network of reactions for the thermal atomic layer deposition of CoAl on itself. The slab was cut from the crystal at rev-vdW-DF2's lattice (a = 2.839 Å), and is 6.2 Å thick, with its lowest 50% of atoms held and Al and Co outermost. It's the face that NiAl and RhAl have lowest in rev-vdW-DF2, and its surface energy is 5% above that of CoAl's own lowest, (210), at the middle of the film's range of chemical potentials. In rev-vdW-DF2's tests of this slab with Cl, CO and an adatom, a finer k-mesh than the energies' moved an energy of adsorption by up to 0.02 eV (0.8%), a wider cell (where the site was the same) by 0.006 eV (0.3%), and more held layers by 0.04 eV (1.9%), where the percentages are of those energies' mean size. The clean slab has no moment in rev-vdW-DF2, but r²SCAN+rVV10 has a magnetic state that is 41 meV an atom lower, which isn't used.", "method": "Plane-wave PAW DFT in our DFT code. rev-vdW-DF2 made the structures and vibrations, from starts that learned potentials proposed, and r²SCAN+rVV10, optB88-vdW and RPBE are single points on those structures. optB88-vdW is close kin to rev-vdW-DF2, so their agreement shows little. RPBE has no dispersion, so it binds large fragments too weakly, to the slab and to each other. A star marks what is adsorbed. Energies are electronic, with no zero-point energy unless they say so. PET-MAD ran with D3 dispersion. The slab is Al32Co32, with its lowest 32 atoms held, in a cell of 0.91 nm² by 25 Å, with a dipole correction. Its k-mesh is 2×2 shifted for structures and 3×3 shifted for energies, which are extrapolated from a Gaussian smearing of 0.2 eV. Each energy had a search for lower electronic states. rev-vdW-DF2's also tested for a magnet, and the other methods have spin only where it found one. In a bond or a structure the slab's atoms are marked (s) and the layer's (l), and z is from the slab's highest atom under the layer alone. Atoms count as bonded within 1.22 times the sum of their covalent radii plus 0.1 Å, and hollows of different stacking aren't told apart. Wavenumbers are with the slab held still, so by the reduced mass the stretch of a bond to one of its atoms is too low, by up to about half where that atom is much the lighter. The layer is held still too, so the stretch of a heavy atom's bond to one of its light atoms can be several times too low. The layer's copies are spectators, and whatever the equation names is added to them. Every structure has that same count, which stay whole on the slab but are arranged anew, and its energy is taken against the layer alone, as its own search arranged it, which needn't be the lowest way. What is added can squeeze the spectators into the rest of a small cell, which can cost more than on a wide face at this coverage. Only a metal atom that is added, bare or in a complex, may bond to spectators, and not if one of its ligands is their like. Any other bond to one counts as another species, and so as another step. Whether such a layer would form, or last at a process's temperature, isn't tested here.", "the_layer_alone_in_rev-vdW-DF2": {"copies_by_their_bonds": {"C to 1 Co": 4}}, "known_errors": ["Against 9 binding energies of H, O and small molecules on Ru, Rh and Ir, derived from measurements, the mean absolute error was 0.33 eV (29% of the mean size) in rev-vdW-DF2, 0.49 (43%) in r²SCAN+rVV10, 0.33 (29%) in optB88-vdW and 0.29 (25%) in RPBE. In rev-vdW-DF2, all of them were too strong. RPBE's error is mostly that of NH₃ and two alkanes, which it binds too weakly or not at all. In rev-vdW-DF2, 7 differences between them of over 0.2 eV (0.61 on average) were 25% off, and 100% had the right sign. So rev-vdW-DF2 missed our pass mark (0.2 eV and 25%, with differences under 50% off and 85% right in sign). Trends between faces are barely tested. No measured case had a halogen, a precursor or a large ligand, or was on Mo or a compound.", "In all 26 whole reactions that were checked against tabulated enthalpies (of metal halides, carbonyls and RuO₄), all four methods put the way from the gaseous precursor to the film too far uphill, by a mean 1.6 to 1.9 eV a molecule (47% to 57% of the mean size). Their spread doesn't show this error, and how it's shared among the steps is unknown.", "That check is of clean faces. Among spectators only two values were checked, water's binding among O on Ru and CO's barrier to burning among O on Rh (with 0.44 of a layer, against the measured 0.5), and the mean absolute error was 0.18 eV (20% of the mean size) in rev-vdW-DF2, 0.33 (37%) in r²SCAN+rVV10, 0.18 (21%) in optB88-vdW and 0.27 (30%) in RPBE. These are too few for a pass.", "A lower arrangement may exist. A fragment that is no step's reactant has seldom had such a start.", "Of 161 random states and tops on covered faces, a search twice as long from another seed found one lower by over 0.1 eV for 29 (18%), by 1.12 eV at most, and only a higher one for 25. It found one for 1 of the 2 that had none.", "In 14 random cases with no spin in the narrower cells, VASP's r²SCAN+rVV10 gave the saddles' heights over their two ends within 0.008 eV of this program's on average (1.0% of their mean size), and 0.04 eV at worst."], "search": "The learned potential PET-MAD relaxed 56 starts, and then 32 changes to the lowest. The starts brought the free molecule down onto the layer or into a hole in it, or took its poses from the clean face, so a lower form may lie behind a barrier. One more had DFT's state on the clean face, held while the spectators settled. Some were set aside, as it broke up (10 starts). Another learned potential relaxed the lowest again. DFT relaxed 8 of the proposed structures.", "reaction": "Al(C2H5)3(g) → Al(C2H5)3*", "its_energy_eV": {"covered": {"rev-vdW-DF2": -1.45, "r²SCAN+rVV10": -1.77, "optB88-vdW": -1.48, "RPBE": 0.69, "range": "2.46 eV, 183% of their mean size (0.32 eV without RPBE)", "signs": "differ, but only by RPBE's"}, "clean": {"rev-vdW-DF2": -1.7, "r²SCAN+rVV10": -1.89, "optB88-vdW": -1.68, "RPBE": -0.24}}, "rise_from_the_clean_face_eV": {"rev-vdW-DF2": 0.24, "r²SCAN+rVV10": 0.12, "optB88-vdW": 0.19, "RPBE": 0.94, "range": "0.82 eV, 220% of their mean size (0.12 eV without RPBE)", "signs": "agree"}, "entrance": "PET-MAD pressed the molecule through the layer onto the slab and lifted it off in several ways, and DFT relaxed only the highest point of the lowest one or two, with the height of its centre held and springs that keep its bonds from stretching far, which can raise it. A point whose layer then moved by over 0.8 Å is passed over, so the easiest way in may be lower. It lay 4.7 Å from the slab, and at -0.16 eV against the free molecule in rev-vdW-DF2. So no clear barrier over the gas was seen, but the potential may hide one further in.", "in_rev-vdW-DF2": {"bonded": "Al to 2 Al and 2 Co; C to 1 Co; H to 1 Co", "bonded_on_the_clean_face": "Al to 2 Al and 2 Co; C to 1 Co", "bonds_to_the_slab_Å": {"Al1–Co(s)": [2.41, 2.86], "Al1–Al(s)": [2.91, 3.0], "C2–Co(s)": [2.08], "H7–Co(s)": [1.79]}, "own_bonds_Å": {"C2–C5": 1.53, "C5–H7": 1.15, "Al1–C9": 2.0, "C9–C12": 1.54, "Al1–C16": 2.0, "C16–C19": 1.53}, "bader_charge_e": 0.32, "bader_charges_e": {"Al1": 2.0, "C2": -0.26, "C5": -0.01, "C9": -0.64, "C12": 0.03, "C16": -0.64, "C19": 0.04}, "work_function_eV": {"the_layer_alone": 5.67, "with_it": 5.06}, "wavenumbers_cm-1": "48 72 77 90 114 119 131 139 160 167 188 201 212 228 259 270 320 357 423 527 569 582 600 621 888 888 895 925 932 960 965 979 984 1149 1156 1162 1209 1216 1231 1301 1356 1363 1384 1387 1393 1410 1434 1441 1445 1452 1490 2440 2815 2902 2905 2911 2918 2924 2940 2956 2960 2973 2989 2998 3027 3039", "to_the_nearest_spectators_Å": ["H8–O(l) 2.39", "H10–C(l) 2.58", "H7–C(l) 2.64"], "structure_Å": "Al1 0.00 0.00 2.12; C2 1.77 2.00 2.05; H3 0.88 1.88 2.72; H4 2.49 1.24 2.39; C5 2.32 3.38 2.40; H6 2.92 3.37 3.33; H7 3.12 3.76 1.67; H8 1.55 4.14 2.53; C9 -1.39 0.84 3.29; H10 -2.00 1.64 2.85; H11 -0.85 1.32 4.13; C12 -2.31 -0.26 3.85; H13 -3.02 0.13 4.59; H14 -2.91 -0.74 3.05; H15 -1.74 -1.07 4.33; C16 1.30 -0.99 3.27; H17 1.03 -2.06 3.25; H18 2.31 -0.95 2.82; C19 1.39 -0.50 4.72; H20 1.71 0.56 4.78; H21 2.13 -1.08 5.30; H22 0.43 -0.58 5.24; Al(s) -1.30 1.54 0.02; Al(s) 1.97 -0.76 0.00; Co(s) 1.20 1.62 0.09; Co(s) -0.45 -0.73 -0.13; Co(s) 2.79 3.85 -0.08; O(l) 0.31 6.17 2.79; C(l) -4.28 1.46 1.66; C(l) 4.53 6.00 1.74"}, "doubts": ["Some of these results are doubtful; see the notes after them."], "notes_on_the_results": {"doubts": ["Al(C2H5)3* has a pose 0.16 eV lower in rev-vdW-DF2 that counts as broken, though its Al–C distance is only 2.83 Å, so its energy depends on where a bond is taken to end.", "Al(C2H5)3* is 0.30 eV higher in rev-vdW-DF2 in the lowest pose found with no bond past the usual limit.", "In rev-vdW-DF2 4 of 8 starts of Al(C2H5)3* didn't stay as they were. The lowest of those became Al(C2H5)2* + C2H5*, 0.24 eV below the given state, which may be short-lived.", "On PET-MAD 10 of 56 starts of Al(C2H5)3* broke up, so it may split where it reaches the slab, as most of those starts put it in a ready hole in the layer. Its state is only the lowest that stayed whole.", "In rev-vdW-DF2 4 of 5 starts of Al(C2H5)3* on the clean face didn't stay as they were. The lowest of those became Al(C2H5)2* + C2H5*, 0.38 eV below the given state, which may be short-lived.", "The layer alone had the program's warning on its electronic state: unconfirmed nonmagnetic state."]}, "run_times": ["a search for a fragment's layers with the learned potential PET-MAD (92 atoms): 2,304 s on 16 vCPUs (AMD EPYC).", "anneals by molecular dynamics, and relaxations with a learned potential, and not DFT (72 atoms): 112 s on one shared H100.", "relaxations with a learned potential, and not DFT, 2 runs (72 to 94 atoms): 2 s each on one shared H100.", "rev-vdW-DF2 relaxation of a slab in our DFT code, 13 runs (72 to 94 atoms): 60 to 443 s each on 16 vCPUs (AMD EPYC, Intel Xeon).", "rev-vdW-DF2 single point on a slab in our DFT code, with a search for lower electronic states, 7 runs (72 to 94 atoms): 18 to 1,891 s each on 16 vCPUs (AMD EPYC, Intel Xeon).", "a search for a fragment's poses with the learned potential PET-MAD (86 atoms): 1,463 s on 16 vCPUs (AMD EPYC).", "a search for a fragment's poses among spectators with the learned potential PET-MAD (94 atoms): 1,106 s on 16 vCPUs (AMD EPYC).", "a search for spectators' places around a held fragment with the learned potential PET-MAD (94 atoms): 158 s on 16 vCPUs (AMD EPYC).", "r²SCAN+rVV10 single point on a slab in our DFT code, with a search for lower electronic states, 4 runs (72 to 94 atoms): 86 to 129 s each on 16 vCPUs (AMD EPYC).", "optB88-vdW single point on a slab in our DFT code, with a search for lower electronic states, 4 runs (72 to 94 atoms): 31 to 121 s each on 16 vCPUs (AMD EPYC, Intel Xeon).", "RPBE single point on a slab in our DFT code, with a search for lower electronic states, 4 runs (72 to 94 atoms): 20 to 61 s each on 16 vCPUs (AMD EPYC, Intel Xeon).", "rev-vdW-DF2 force constants of an adsorbate by finite differences in our DFT code, 4 runs (94 atoms): 298 to 800 s each on 16 vCPUs (AMD EPYC, Intel Xeon).", "rev-vdW-DF2 relaxation with a molecule's height held in our DFT code, with the learned potential PET-MAD choosing the steps, 2 runs (94 atoms): 80 to 231 s each on 16 vCPUs (AMD EPYC, Intel Xeon)."]}